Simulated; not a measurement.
{"formula": "Ag3MnBr2F6", "space_group": "C2/m", "property": "plasma frequency and Fermi velocity", "method": {"name": "r²SCAN+U (U = 1.7 eV on Mn)", "program": "The DFT code and BoltzTraP2 26.3.1", "known_error": "In our tests on 28 metals, its plasma frequencies missed the measured ones by 13% in the median and were mostly too high, most of all in the magnets Fe and FeSn, at 1.7 and 2.6 times the measured."}, "notes": ["BoltzTraP2 interpolated the bands from 746 irreducible k-points. The sums over the Fermi surface are at 300 K, without spin–orbit coupling. The plasma frequency is Drude's, unscreened. All electrons are taken to have one mean free path λ, which isn't calculated. Correlations that make electrons heavier are left out.", "These figures depend on the U, and this method can leave a real Mott insulator metallic.", "These are the figures of the magnetic order that is given, and can change much with that order.", "The remaining notes are on the crystal's structure and ground state.", "r²SCAN+U can choose the wrong magnetic order, or give one to a crystal that really has none."], "caution": "The crystal's structure or ground state is in some doubt; see the notes after the results.", "values": {"plasma_frequency_eV": 1.37, "rms_fermi_velocity_1e5_m_per_s": 1.59, "resistivity_times_mean_free_path_1e-16_ohm_m2": 45.3, "lowest_plasma_frequency_eV": 0.88, "highest_plasma_frequency_eV": 1.66, "resistivity_times_mean_free_path_along_best_axis_1e-16_ohm_m2": 32.3, "resistivity_times_mean_free_path_along_worst_axis_1e-16_ohm_m2": 101, "spin_polarisation_of_current_percent": 42}, "structure": {"cell": {"a": 12.908, "b": 6.331, "c": 4.901, "beta": 91.59}, "sites": [["Ag", "2a", 0, 0, 0], ["Ag", "4f", 0.25, 0.25, 0.5], ["Mn", "2d", 0, 0.5, 0.5], ["Br", "4i", 0.1936, 0, 0.8842], ["F", "4i", 0.383, 0, 0.2886], ["F", "8j", 0.0588, 0.2932, 0.2951]], "relaxed_in": "r²SCAN+U (U = 1.7 eV on Mn)", "starting_structure": "a calculated one from the Alexandria database"}, "ground_state": {"method": "r²SCAN+U", "program": "dft", "energy_above_hull_meV_per_atom": 9, "magnetic_order": "ferromagnetic", "kind_of_order_is_decided_in_this_method": false}, "notes_on_the_results": {"notes": ["The plasma frequency is 1.66 eV at 23° from c, 1.44 along b and 0.88 at 3° from [101], with a root mean square of 1.37.", "The resistivity times λ is 32.3 × 10⁻¹⁶ Ω m² at 22° from c, 39.5 along b and 101 at 3° from [101], with a harmonic mean of 45.3.", "The mean plasma frequency is 1.15 eV for the majority spin and 0.74 eV for the minority spin, which add in squares. In these sums the two spins have 0.36 and 0.12 states per eV and atom, with root-mean-square velocities of 1.54 and 1.73 × 10⁵ m/s. With one relaxation time, the current's spin polarisation is 42%, in favour of the majority spin.", "The remaining notes are on the crystal's structure and ground state.", "The magnetic order is undecided, since the lowest states are too close to rank with confidence.", "The ground state's Fermi level lies about 0.5 eV below a gap of about 1.4 eV, with 1 hole between them for every 12 atoms.", "The crystal comes out as a metal with its U, which suits insulators: a U favours moments, and an order of charges or orbitals that would open a gap can be missed."]}, "run_times": {"this_property": ["r²SCAN+U single point with band energies, 6 runs (12 atoms, 512 k-points, spin-polarised): from 44 s (bands at 320 k-points) to 88 s (bands at 288 k-points) on 16 vCPUs, summing to 6.6 min.", "BoltzTraP2, band interpolation and Boltzmann transport, 3 runs (12 atoms, 6 bands): from 3 s (101 irreducible k-points) to 6 s (746 irreducible k-points) on 4 vCPUs (AMD EPYC), summing to 13 s.", "Together these used 1.8 vCPU-hours."]}}